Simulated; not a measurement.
{"formula": "Mg3MnRh4", "space_group": "Pmmm", "property": "relaxed structure and formation energy", "method": {"name": "r²SCAN", "program": "dft", "known_error": "On magnetic metals in our tests, it missed measured formation enthalpies by 0.08 eV per atom and volumes by 2% on average. Its competing phases and elements may have used one too. Put on one zero, their energies agreed within 0.13 meV per atom in nine of ten, but about one magnetic run in fifty ended in another state."}, "notes": ["A learned potential took the relaxation's first steps, and DFT finished it. No distortion of lower symmetry was looked for, except any that an order of spins or orbitals brings, so the crystal may be unstable against one.", "The hull is built from a list of measured and predicted phases of these elements, in the same method. Most of those were relaxed by a learned potential and then loosely by DFT, which in a few left the potential's cell as it was.", "In our tests the cohesive energies of 22 transition metals missed by 0.4 eV per atom on average, and a compound carries its elements' errors in proportion.", "The states at the Fermi level are averaged over about 0.1 eV.", "A label such as Mg1 counts that element's sites, in the structure's order.", "The formation energy is relative to hcp Mg, antiferromagnetic δ-Mn (lower in r²SCAN than its usual form) and fcc Rh.", "Our list of phases has no other structure of this formula, so none was compared.", "r²SCAN can give a metal moments that are too large, or that the real one lacks, and can choose the wrong order."], "caution": "Some of these results are doubtful; see the notes after them.", "values": {"formation_energy_eV_per_atom": -0.471, "energy_above_hull_meV_per_atom": 2, "cohesive_energy_eV_per_atom": 4.24, "band_gap_eV": 0.0, "states_at_fermi_level_per_eV_per_atom": 0.5, "unenhanced_sommerfeld_coefficient_mJ_per_K2_per_mol_of_atoms": 1.19, "density_g_per_cm3": 7.74, "volume_Å3_per_atom": 14.46, "magnetic_order": "antiferromagnetic", "kind_of_order_is_decided_in_this_method": true, "net_moment_μB_per_formula_unit": 0.0, "dimensions_of_bonding": 3, "is_polar": false, "nearest_neighbours_Å": {"Mn–Rh": 2.6, "Mg–Rh": 2.66}, "neighbours": {"Mg1": "8 Rh (4 at 2.66 and 4 at 2.72 Å) and 6 Mg at 3.07 Å", "Mg2": "8 Rh at 2.66 Å, 2 Mn at 3.07 Å and 4 Mg at 3.07 Å", "Mn": "8 Rh (4 at 2.60 and 4 at 2.66 Å), 4 Mg at 3.07 Å and 2 Mn at 3.07 Å", "Rh1": "8 Mg at 2.66 Å and 6 Rh (2 at 3.07 and 4 at 3.12 Å)", "Rh2": "4 Mg at 2.66 Å, 4 Mn at 2.66 Å and 6 Rh (4 at 3.02 and 2 at 3.07 Å)", "Rh3": "2 Mn at 2.60 Å, 6 Mg (4 at 2.66 and 2 at 2.72 Å) and 6 Rh (2 at 3.02, 2 at 3.07 and 2 at 3.12 Å)"}, "lowest_mixture_of_other_formulas": [{"formula": "Mg5MnRh6", "space_group": "Cmmm", "share_of_atoms": 0.5, "formation_energy_eV_per_atom": -0.473, "structure_is_from": "Alexandria"}, {"formula": "Mg2MnRh3", "space_group": "Cmmm", "share_of_atoms": 0.5, "formation_energy_eV_per_atom": -0.474, "structure_is_by_analogy": true}], "energy_above_that_mixture_meV_per_atom": 2}, "structure": {"cell": {"a": 3.071, "b": 4.341, "c": 8.68}, "sites": [["Mg", "1a", 0, 0, 0], ["Mg", "2r", 0, 0.5, 0.2504], ["Mn", "1c", 0, 0, 0.5], ["Rh", "1f", 0.5, 0.5, 0], ["Rh", "1h", 0.5, 0.5, 0.5], ["Rh", "2s", 0.5, 0, 0.2585]], "relaxed_in": "r²SCAN", "before_relaxation": {"source": "a calculated one from the Alexandria database", "space_group": "Pmmm", "cell": {"a": 3.099, "b": 4.365, "c": 8.722}, "sites": [["Mg", "1a", 0, 0, 0], ["Mg", "2r", 0, 0.5, 0.2495], ["Mn", "1c", 0, 0, 0.5], ["Rh", "1f", 0.5, 0.5, 0], ["Rh", "1h", 0.5, 0.5, 0.5], ["Rh", "2s", 0.5, 0, 0.2636]]}}, "notes_on_the_results": {"notes": ["The relaxed crystal is itself among the listed phases, one from Alexandria.", "A non-collinear magnetic order, of which none was calculated, is likely to be lower."]}, "run_times": {"relaxation_and_ground_state": ["The learned potential PET-OMat, first guess at the structure, which DFT may not use (8 atoms): 12 s on 4 vCPUs (AMD EPYC).", "r²SCAN single point, 8 runs (8 atoms, spin-polarised): from 9 s (80 k-points) to 25 s (512 k-points, light settings) on 4 vCPUs (AMD EPYC), summing to 2.7 min.", "r²SCAN single point, 17 runs (spin-polarised): from 12 s (16 atoms, 224 k-points, light settings) to 59 s (32 atoms, 192 k-points) on 16 vCPUs (AMD EPYC), summing to 6.7 min.", "r²SCAN relaxation, 5 runs (spin-polarised): from 15 s (8 atoms, 324 k-points, 5 steps) to 2.3 min (32 atoms, 108 k-points, 4 steps) on 16 vCPUs, summing to 4.5 min.", "r²SCAN single point with band energies (32 atoms, 192 k-points, bands at 117 k-points, spin-polarised): 2.4 min on 16 vCPUs (AMD EPYC).", "Together these used 3.8 vCPU-hours."]}}